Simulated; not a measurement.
{"formula": "EuCuTeF", "space_group": "P4/nmm", "property": "phonon spectrum", "method": {"name": "harmonic phonons by finite displacements in r²SCAN", "program": "Our DFT code for the forces and phonopy 4.13 for the interpolation, with our own scripts for the force constants and sums", "known_error": "In our tests of r²SCAN, 11 of 136 crystals with a measured structure had an imaginary mode, and in 7 crystals whose lowest mode was at 20i to 73i cm⁻¹, VASP's lay within 9 cm⁻¹ of it."}, "notes": ["The force constants are from frozen waves at 6 distinct wavevectors, on a superlattice that is at least 8 Å across.", "The LO–TO splitting is from Born charges and ε∞ found by perturbation theory in our DFT code with PBEsol+U, on the crystal as relaxed in PBEsol+U, with a U of 8.8 eV on Eu, so the longitudinal modes and the highest frequency are less sure than the rest.", "The optical frequencies at Γ are without the shift of the longitudinal modes.", "The zone's boundary is listed only where a wave doubles the cell.", "The dispersion's lines are in the reciprocal axes of the conventional cell, and run from Γ up to the wave that doubles the primitive cell. A point with * is interpolated, which is least sure for the lowest branches, and can make a real mode imaginary. At ζ = 0 the longitudinal modes have their shift for that direction. On a superlattice under 10 Å across, a low mode with * can be off by half or more, as one was in our test of HfVGe.", "A negative frequency is an imaginary one.", "The values leave out spin–orbit coupling.", "The remaining notes are on the crystal's structure and ground state.", "r²SCAN can make the volume of a compound of divalent Eu 5% too small.", "r²SCAN puts europium's filled 4f states too high, so the real gap may be much wider than r²SCAN's.", "With spin–orbit coupling a gap in r²SCAN is usually too narrow, so it needn't be nearer the real one than the gap without.", "r²SCAN can choose the wrong magnetic order, or give one to a crystal that really has none."], "caution": "Some of these results are doubtful; see the notes after them.", "values": {"has_imaginary_modes": true, "most_imaginary_frequency_cm-1": -27, "most_imaginary_at": "Z", "highest_frequency_cm-1": 339, "optical_frequencies_at_gamma_cm-1": [-5, -5, 69, 69, 70, 88, 88, 105, 112, 121, 121, 137, 139, 139, 141, 206, 206, 224, 262, 265, 265], "highest_longitudinal_frequency_at_gamma_cm-1": 339, "frequencies_at_zone_boundary_cm-1": {"Z": [-27, -27, 40, 40, 51, 54, 61, 61, 88, 88, 106, 117, 121, 121, 139, 139, 139, 152, 206, 206, 223, 265, 265, 334], "A": [29, 29, 63, 63, 72, 72, 83, 83, 95, 95, 125, 125, 140, 140, 146, 146, 150, 150, 191, 191, 227, 227, 285, 285], "M": [30, 30, 57, 57, 73, 73, 91, 91, 95, 95, 118, 118, 145, 145, 146, 146, 148, 148, 191, 191, 227, 227, 286, 286], "X": [36, 36, 41, 41, 70, 70, 78, 78, 85, 85, 119, 119, 128, 128, 143, 143, 150, 150, 231, 231, 237, 237, 253, 253], "R": [37, 37, 52, 52, 59, 59, 77, 77, 84, 84, 124, 124, 128, 128, 142, 142, 148, 148, 230, 230, 237, 237, 254, 254]}, "dispersion_cm-1": {"(ζ, 0, 0)": {"ζ = 0": [-5, -5, 0, 0, 0, 69, 70, 70, 88, 88, 105, 112, 121, 135, 137, 139, 139, 141, 206, 224, 236, 262, 265, 265], "ζ = 1/12*": [-16, 6, 11, 24, 28, 67, 69, 69, 88, 93, 104, 112, 121, 136, 137, 139, 140, 140, 207, 225, 238, 257, 264, 265], "ζ = 1/8*": [-11, 11, 16, 35, 36, 65, 67, 69, 88, 97, 103, 111, 122, 137, 138, 138, 139, 141, 208, 226, 240, 252, 263, 264], "ζ = 1/4*": [22, 29, 31, 47, 55, 65, 69, 70, 86, 97, 108, 111, 123, 136, 138, 140, 144, 145, 215, 229, 237, 246, 257, 261], "ζ = 3/8*": [31, 36, 42, 47, 53, 73, 77, 82, 82, 89, 110, 120, 125, 132, 141, 142, 147, 149, 226, 230, 231, 248, 250, 256], "ζ = 1/2": [36, 36, 41, 41, 70, 70, 78, 78, 85, 85, 119, 119, 128, 128, 143, 143, 150, 150, 231, 231, 237, 237, 253, 253]}, "(ζ, ζ, 0)": {"ζ = 0": [-5, -5, 0, 0, 0, 69, 70, 70, 88, 88, 105, 112, 121, 135, 137, 139, 139, 141, 206, 224, 236, 262, 265, 265], "ζ = 1/12*": [-20, 17, 24, 32, 32, 65, 67, 70, 90, 93, 101, 111, 126, 136, 137, 139, 139, 140, 204, 227, 241, 253, 261, 267], "ζ = 1/8*": [-18, 26, 35, 41, 44, 61, 66, 71, 93, 97, 98, 110, 130, 137, 138, 138, 140, 141, 203, 230, 246, 246, 256, 268], "ζ = 1/4*": [26, 42, 46, 46, 64, 66, 77, 83, 92, 101, 104, 108, 136, 140, 141, 142, 142, 144, 197, 228, 232, 235, 264, 275], "ζ = 3/8*": [31, 34, 55, 57, 66, 75, 86, 87, 93, 96, 114, 121, 138, 143, 144, 146, 146, 148, 193, 204, 226, 231, 280, 283], "ζ = 1/2": [30, 30, 57, 57, 73, 73, 91, 91, 95, 95, 118, 118, 145, 145, 146, 146, 148, 148, 191, 191, 227, 227, 286, 286]}, "(0, 0, ζ)": {"ζ = 0": [-5, -5, 0, 0, 0, 69, 69, 81, 88, 88, 105, 112, 121, 121, 139, 139, 141, 150, 206, 206, 224, 265, 265, 339], "ζ = 1/8*": [-19, -19, 14, 20, 20, 68, 68, 79, 88, 88, 105, 113, 121, 121, 139, 139, 141, 151, 206, 206, 224, 265, 265, 339], "ζ = 1/4*": [-24, -24, 27, 30, 30, 66, 66, 72, 88, 88, 105, 115, 121, 121, 139, 139, 140, 151, 206, 206, 224, 265, 265, 337], "ζ = 3/8*": [-26, -26, 37, 37, 40, 63, 63, 63, 88, 88, 106, 117, 121, 121, 139, 139, 140, 152, 206, 206, 223, 265, 265, 335], "ζ = 1/2": [-27, -27, 40, 40, 51, 54, 61, 61, 88, 88, 106, 117, 121, 121, 139, 139, 139, 152, 206, 206, 223, 265, 265, 334]}}, "density_of_states": {"bin_width_cm-1": 20, "percent_of_modes": [1, 8, 9, 12, 12, 7, 12, 14, 0, 2, 3, 10, 4, 5, 1, 0, 0], "percent_imaginary": 0.7}, "mean_frequency_cm-1": null, "zero_point_energy_meV_per_atom": null, "vibrational_entropy_J_per_K_mol_atoms": null, "isochoric_heat_capacity_J_per_K_mol_atoms": null}, "structure": {"origin_choice": 2, "cell": {"a": 4.205, "c": 9.148}, "sites": [["Eu", "2c", 0.25, 0.25, 0.3493], ["Cu", "2a", 0.75, 0.25, 0], ["Te", "2c", 0.25, 0.25, 0.8232], ["F", "2b", 0.75, 0.25, 0.5]], "relaxed_in": "r²SCAN", "starting_structure": "a calculated one from the Materials Project"}, "ground_state": {"method": "r²SCAN", "program": "our DFT code", "energy_above_hull_meV_per_atom": 37, "magnetic_order": "ferromagnetic", "kind_of_order_is_decided_in_this_method": false}, "notes_on_the_results": {"notes": ["There are imaginary modes at 2 of the 6 wavevectors that were calculated. The lowest calculated mode is 27i cm⁻¹ at Z. It has 39% of its kinetic energy on Cu, 33% on Te and 25% on Eu, and moves the atoms mostly perpendicular to c. Cu moves furthest. So the crystal would distort at 0 K, unless zero-point motion prevents it. Heat can make such a structure stable, which harmonic phonons can't show.", "The sums over the modes don't count as values, since they need every mode to be real. With every imaginary mode, which is 0.7% of all, taken as a real one of the same size, the sums over the zone give a mean frequency of 130 cm⁻¹, a zero-point energy of 24.2 meV per atom, and at 298 K an entropy of 41.8 and a heat capacity of 23.9 J/(K·mol of atoms). The lowest gap in the spectrum runs from 152 to 191 cm⁻¹.", "The forces are those of its calculated ferromagnetic order at 0 K.", "The remaining notes are on the crystal's structure and ground state.", "Going by its formulas, the lowest mixture of competing phases holds more trivalent Eu than the crystal does. r²SCAN binds that ion too weakly, and so puts the crystal too low against that mixture.", "The magnetic order is undecided, since the lowest states are too close to rank with confidence.", "The gap depends on the order: in r²SCAN and on the same k-points, another state, with opposed spins and no net moment, has a gap that is 0.06 eV wider."]}, "run_times": {"this_property": ["Our DFT code, r²SCAN single point (8 atoms, 512 k-points, spin-polarised): 37 s on 4 vCPUs (AMD EPYC).", "Our DFT code, r²SCAN single point, 23 runs (spin-polarised): from 40 s (8 atoms, 512 k-points) to 2.3 min (16 atoms, 256 k-points) on 16 vCPUs (AMD EPYC), summing to 34 min.", "Our DFT code, PBEsol+U single point, 2 runs (8 atoms, spin-polarised): 8 s (64 k-points) and 16 s (256 k-points) on 4 vCPUs (AMD EPYC).", "Our DFT code, PBEsol+U relaxation (8 atoms, 64 k-points, spin-polarised, 6 steps): 18 s on 4 vCPUs (AMD EPYC).", "Our DFT code, PBEsol+U single point with band energies, 6 runs (8 atoms, 256 k-points, spin-polarised): from 15 s (bands at 6 k-points) to 27 s (bands at 55 k-points) on 4 vCPUs (AMD EPYC), summing to 1.8 min.", "Our DFT code, PBEsol+U DFPT permittivity and Born charges with their ground state (8 atoms, 144 k-points, 486-point k-mesh for the density and further k-points of its own for the field's response, spin-polarised): 1.8 min on 16 vCPUs (AMD EPYC).", "phonopy, phonon spectrum and thermal properties from given force constants (8 atoms): 2 s on 4 vCPUs (AMD EPYC).", "phonopy, phonon density of states from given force constants (8 atoms): 2 s on 4 vCPUs (AMD EPYC).", "phonopy, phonon dispersion from given force constants (8 atoms): 1 s on 4 vCPUs (AMD EPYC).", "Together these used 9.7 vCPU-hours."]}}